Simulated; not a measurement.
{"formula": "Cs3Eu4Cl12", "space_group": "Im-3", "property": "Mössbauer parameters", "of": {"nucleus": "151Eu"}, "method": {"name": "r²SCAN+rVV10", "program": "dft", "known_error": "In our tests its isomer shifts missed 26 measured ones by 1.3 mm/s on average, of a range of 14."}, "notes": ["The parameters are for atoms at rest. Velocities are for the γ ray of 21.54 keV. The coupling is eQVzz, for the ground level's tabulated quadrupole moment Q of +903 mb (Stone, IAEA, INDC(NDS)-0833, 2021).", "The isomer shift is against EuF₃, from the density at the nucleus by a straight line that is fitted to the measured shifts of 26 sites. It spreads the shifts of Eu(II) about half as widely again as they are measured. For Eu(III) it has held only in oxides and a fluoride. Beside Cl and Br, r²SCAN left that ion partly divalent, and its shift 4 mm/s too low. We haven't compared this nucleus's calculated couplings with measured ones.", "Spin–orbit coupling is left out, which can move the gradients at and beside Eu. In our tests it moved some heavy elements' by next to nothing, and Bi's in Bi₂Se₃ by over half.", "The gradients are those of the magnetic state, whose order, uneven filling of the orbitals or slight distortion can give a site a gradient or an asymmetry that the structure's symmetry forbids.", "In a metal, Eu that is really trivalent or of intermediate valence can come out too nearly divalent, with a shift that is several mm/s too low.", "The remaining notes are on the crystal's structure and ground state.", "r²SCAN puts Eu's filled 4f levels too high, which narrows the gap of a compound of divalent Eu or closes it, and its volume can be 5% too small.", "Going by its formulas, the lowest mixture of competing phases holds more trivalent Eu than the crystal does. r²SCAN binds that ion too weakly, and so puts the crystal too low against that mixture, by up to about 30 meV per atom.", "Without a U, r²SCAN+rVV10 can turn an insulating oxide or halide with moments into a metal."], "caution": "The crystal's structure or ground state is in some doubt; see the notes after the results.", "values": {"sites": {"Eu": {"isomer_shift_mm_per_s": -10.0, "quadrupole_coupling_mm_per_s": 5.31, "Vzz_1e21_V_per_m2": 4.23, "asymmetry": 0, "Vzz_axis": "along ⟨111⟩"}}}, "structure": {"cell": {"a": 11.059}, "sites": [["Cs", "6b", 0, 0.5, 0.5], ["Eu", "8c", 0.25, 0.25, 0.25], ["Cl", "24g", 0, 0.2378, 0.2804]], "relaxed_in": "r²SCAN+rVV10", "starting_structure": "a guess, made by putting other elements into another crystal's structure, and relaxing or resizing it with learned potentials"}, "ground_state": {"method": "r²SCAN+rVV10", "program": "dft", "energy_above_hull_meV_per_atom": 9, "magnetic_order": "ferromagnetic", "kind_of_order_is_decided_in_this_method": false}, "notes_on_the_results": {"notes": ["No hyperfine field is given, since in our tests at Eu and Gd its contact part was 3 to 8 times the whole measured field.", "The remaining notes are on the crystal's structure and ground state.", "The magnetic order is undecided, since the lowest states are too close to rank with confidence.", "r²SCAN+rVV10 can choose the wrong magnetic order in a metal."]}, "run_times": {"this_property": ["r²SCAN+rVV10 single point with electric field gradients, 2 runs (19 atoms, spin-polarised): 2.0 min (6×6×6 k-mesh) and 2.5 min (256 k-points) on 16 vCPUs (Intel Xeon)."]}}